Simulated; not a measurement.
{"formula": "CoIr", "space_group": "Cm", "property": "magnetic ground state among collinear orders", "method": {"name": "r²SCAN", "program": "dft", "known_error": "On metals of V to Ni other than oxides and halides in our tests, it told rightly whether a magnet has a net moment or is an antiferromagnet in 82 of 96, made strong magnets' net moments 14% too large on average, and gave moments to 13 of 22 that have no magnetic order. Its competing phases and elements may have used any of our builds. Put on one zero, their energies agreed within 0.13 meV per atom in nine of ten, but about one magnetic run in fifty ended in another state."}, "notes": ["The moments are spins alone, and a site's is that within a sphere whose radius is about 0.4 of its atom's shortest bond.", "A label such as Co1 counts that element's sites, in the structure's order.", "The values with spin–orbit coupling rest on a further run, with no atom moved and the spins started along c. All the others leave it out.", "Moments that are too large can reverse the polarisation's sign, as they do in iron.", "r²SCAN puts the magnetic metals Cr, Fe and Co too low in energy beside many of their compounds, so one that has been made can seem unstable, most of all where that element is among its competing phases.", "In our tests r²SCAN made most magnetic metals' net moments too large, a few by over half. A weak moment can be several times too large, and even a large one may not be real."], "caution": "Some of these results are doubtful; see the notes after them.", "values": {"magnetic_order": "ferromagnetic", "kind_of_order_is_decided_in_this_method": true, "net_moment_μB_per_formula_unit": 2.39, "magnetisation_T": 1.09, "site_moments_μB": {"Co1": 2.0, "Co2": 2.07, "Co3": 2.13, "Ir1": 0.35, "Ir2": 0.5, "Ir3": 0.51}, "spin_polarisation_at_fermi_level_percent": -19, "with_spin_orbit": {"sizes_of_spin_moments_μB": {"Co": {"from": 1.99, "to": 2.11}, "Ir": {"from": 0.35, "to": 0.49}}, "net_spin_moment_μB_per_formula_unit": 2.36}, "without_it_on_the_same_k_points": {"sizes_of_spin_moments_μB": {"Co": {"from": 2.0, "to": 2.13}, "Ir": {"from": 0.37, "to": 0.51}}, "net_spin_moment_μB_per_formula_unit": 2.4}, "list_of_orders": [{"order": "parallel spins", "energy_meV_per_magnetic_atom": 0}, {"order": "spins opposed in none of the Co1–Co3 pairs at 2.55 Å, none of the Co2–Co3 pairs at 2.60 Å, none of the Co1–Co2 pairs at 2.66 Å and all of the Co1–Co3 pairs at 3.72 Å", "energy_meV_per_magnetic_atom": 32}, {"order": "spins opposed in none of the Co1–Co3 pairs at 2.55 Å, none of the Co2–Co3 pairs at 2.60 Å, all of the Co1–Co2 pairs at 2.66 Å and none of the Co1–Co3 pairs at 3.72 Å", "energy_meV_per_magnetic_atom": 40}, {"order": "spins opposed in all of the Co1–Co3 pairs at 2.55 Å, none of the Co2–Co3 pairs at 2.60 Å, none of the Co1–Co2 pairs at 2.66 Å and none of the Co1–Co3 pairs at 3.72 Å", "energy_meV_per_magnetic_atom": 118}]}, "structure": {"cell": {"a": 9.555, "b": 2.666, "c": 6.21, "beta": 104.71}, "sites": [["Co", "2a", 0, 0, 0], ["Co", "2a", 0.0561, 0, 0.6022], ["Co", "2a", 0.3948, 0, 0.2728], ["Ir", "2a", 0.3399, 0, 0.6641], ["Ir", "2a", 0.6668, 0, 0.3276], ["Ir", "2a", 0.7221, 0, 0.9399]], "relaxed_in": "r²SCAN", "starting_structure": "a calculated one from the Alexandria database"}, "ground_state": {"method": "r²SCAN", "program": "dft", "energy_above_hull_meV_per_atom": 28}, "notes_on_the_results": {"notes": ["By their coarse meshes of k-points, the list's energies can be several meV off.", "The polarisation is averaged over about 0.1 eV, and is negative since it favours the minority spin.", "Another structure of this formula, one from the Materials Project in space group P-6m2, lies 17 meV per atom below the crystal.", "This is the lowest state found from 26 collinear starts. The list's distances and energies, per Co, are from rougher runs with fewer k-points, on the structure relaxed from parallel spins. With the two compared states relaxed and with the full k-points, the best other state lies 26 meV per Co higher. The list leaves out further states, from +74 up."]}}